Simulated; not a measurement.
{"formula": "CuRe2(NH3)4O8", "space_group": "P-1", "property": "magnetic ordering temperature, exchange couplings and magnons", "method": {"name": "r²SCAN+U+rVV10 (U = 3 eV on Cu) fit to collinear orders' energies, with a classical Monte Carlo", "program": "The DFT code and UppASD 6.0.2", "known_error": "Our tests had too few crystals with such spins to give its error."}, "notes": ["These values belong to the calculated collinear order, which may well not be the real one, and another order would have others.", "The couplings are from the energies of collinear orders, with the relaxed crystal held. 14 runs were made, in cells of up to 54 atoms. The k-meshes have 18 to 24 points.", "Without a U, this fit gave KCuF₃ five times its measured temperature, so with spins on Cu its temperatures may be far too high.", "The model leaves out anisotropy, which can hold a collinear order against a small gain.", "The Curie–Weiss temperature is much rougher than an ordering temperature, and can have the wrong sign where couplings compete.", "A coupling's neighbours are the number of such pairs that an atom of its first site has, on average.", "With the same couplings, quantum spins S would have mean-field and Curie–Weiss temperatures (S + 1)/S times as large as these classical ones.", "With a U the couplings and magnons may still be too strong. Classical spins order too low, which can hide that in the temperature.", "The values leave out spin–orbit coupling.", "The remaining notes are on the crystal's structure and ground state.", "In our tests on ten oxides and oxychlorides of divalent Cu, the gap in r²SCAN with a U missed measured ones by 0.4 eV on average, and was from 1.0 too narrow to 0.4 too wide.", "r²SCAN+U+rVV10 can choose the wrong magnetic order, or give one to a crystal that really has none."], "caution": "Some of these results are doubtful; see the notes after them.", "structure": {"cell": {"a": 6.455, "b": 6.686, "c": 7.318, "alpha": 67.25, "beta": 80.09, "gamma": 70.66}, "sites": [["Cu", "1a", 0, 0, 0], ["Re", "2i", 0.4089, 0.648, 0.7176], ["O", "2i", 0.2262, 0.8438, 0.5417], ["O", "2i", 0.3081, 0.6903, 0.9395], ["O", "2i", 0.3342, 0.3108, 0.3481], ["O", "2i", 0.4185, 0.3779, 0.7351], ["N", "2i", 0.0293, 0.228, 0.7248], ["N", "2i", 0.226, 0.0748, 0.103], ["H", "2i", 0.0016, 0.1796, 0.6175], ["H", "2i", 0.0874, 0.6217, 0.2853], ["H", "2i", 0.171, 0.1339, 0.2168], ["H", "2i", 0.177, 0.2612, 0.6885], ["H", "2i", 0.2962, 0.1877, 0.9956], ["H", "2i", 0.3473, 0.9272, 0.1598]], "relaxed_in": "r²SCAN+U+rVV10 (U = 3 eV on Cu)", "starting_structure": "a calculated one from the Open Quantum Materials Database"}, "values": {"curie_temperature_K": null, "mean_field_temperature_K": null, "curie_weiss_temperature_K": -2.3, "model_keeps_the_order": false, "magnon_bandwidth_meV": null, "mean_spins_with_what_they_induce_μB": {"Cu": 1.0}, "chief_couplings": [{"pair": "Cu–Cu", "distance_Å": 6.46, "neighbours": 2, "J_meV": 0.0}, {"pair": "Cu–Cu", "distance_Å": 6.69, "neighbours": 2, "J_meV": -0.01}, {"pair": "Cu–Cu", "distance_Å": 7.32, "neighbours": 2, "J_meV": -0.01}, {"pair": "Cu–Cu", "distance_Å": 7.77, "neighbours": 2, "J_meV": -0.29}]}, "ground_state": {"method": "r²SCAN+U+rVV10", "program": "dft", "energy_above_hull_meV_per_atom": 8, "magnetic_order": "ferromagnetic", "kind_of_order_is_decided_in_this_method": false}, "notes_on_the_results": {"notes": ["They are fitted to E = −Σ J e·e over pairs of unit vectors, so a positive J favours parallel spins. There are 6 couplings, out to 8.9 Å, which take in those of longer bonds. Of the couplings, 2 are too small to tell from none, and taken as none. The fit misses the energies by 0.00 meV per spin, where those energies span 0.59 meV per spin. One of the orders lies 0.59 meV per spin below the calculated order.", "All of one atom's couplings add up to: Cu −0.59 meV.", "Cooled in UppASD, the model ends in another collinear order, 0.59 meV per spin below this order. In that state the Cu–Cu pairs at 6.69 Å that are parallel in this order have a mean cosine of −1.00, and the Cu–Cu pairs at 7.77 Å that are parallel in this order have a mean cosine of −1.00.", "In a classical Monte Carlo (UppASD) the cooled state orders at 0.36 K, against 2.3 K in mean field. Since that state isn't the collinear order that was calculated, neither of its temperatures is given as a value. Its couplings of over a twentieth of the strongest join the spins only into chains. The Monte Carlo's figure then rests on what little holds the order together, and on the shape of the sample that was simulated, so it isn't given as a value. Whether and where the real crystal orders would also depend on quantum fluctuations and on the anisotropy, which is left out.", "The remaining notes are on the crystal's structure and ground state.", "The lowest calculated mixture of competing phases rests on the fitted energy of Cu, with which that metal's compounds are usually off by 0.1 eV for each of its atoms, and seldom by over 0.3. Alloys and other metal-rich compounds of Cu are left out in r²SCAN+U+rVV10, and one of them might lower the mixture.", "The magnetic order is undecided, since the lowest states are too close to rank with confidence.", "The gap depends on the order: in r²SCAN+U+rVV10 and on the same k-points, another state, with opposed spins and no net moment, has a gap that is 0.13 eV wider."]}, "run_times": {"this_property": ["r²SCAN+U+rVV10 single point, 14 runs (54 atoms, spin-polarised): from 12 s (18 k-points) to 23 s (24 k-points) on 16 vCPUs, summing to 4.0 min.", "UppASD, classical Heisenberg Monte Carlo temperature scan with the model's ground state (1 spin and 4 couplings per cell, supercells of some thousands of spins): 20 s on 16 vCPUs (Intel Xeon).", "Together these used 69 vCPU-minutes."]}}